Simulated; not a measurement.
{"formula": "Pd5AgP", "space_group": "P4/mmm", "property": "electron–phonon coupling and superconductivity", "method": {"name": "Harmonic phonons and their coupling to the electrons by linear response in r²SCAN, without spin–orbit coupling, and then the isotropic Eliashberg equations, with an assumed μ* of 0.13, the conventional value (arXiv:cond-mat/9604124), which we take at the phonons' root mean square energy", "program": "dft", "known_error": "In our tests on 39 superconductors it gave 0.3 to 5.5 times the measured transition temperature, and typically 1.3 times, on 20 its λ was typically 1.5 times the value inferred from experiment, and a few metals that hardly superconduct, or don't, got transitions of up to 12 K."}, "notes": ["The mesh of phonons stands for a supercell 12 Å wide. The electrons' smearing of 0.4 eV, with which the phonons were calculated, can hide a weak charge-density wave. For the sums over the Fermi surface, the phonons and their coupling were interpolated onto a much denser mesh.", "A transition temperature of zero means that none was found down to 0.1 K."], "values": {"electron_phonon_coupling_lambda": 0.21, "lambda_by_the_element_that_moves": {"Pd": 0.15, "Ag": 0.03, "P": 0.03}, "three_lowest_branches_share_of_lambda_percent": 29, "most_strongly_coupled_share_of_the_zone_that_gives_half_of_lambda_percent": 46, "superconducting_temperature_K": 0.0, "superconducting_temperature_at_other_mu_star_K": {"0.10": 0, "0.16": 0}, "superconducting_temperature_anisotropic_K": 0.0, "sommerfeld_coefficient_with_phonon_enhancement_mJ_per_K2_per_mol_of_formula_units": 7.5, "states_of_both_spins_at_fermi_level_per_eV_per_atom": 0.38, "plasma_energy_eV": 5.0, "root_mean_square_fermi_speed_1e6_m_per_s": 0.62, "coupling_weighted_logarithmic_mean_phonon_energy_meV": 14, "coupling_weighted_root_mean_square_phonon_energy_meV": 19, "lambda_times_mean_square_phonon_energy_meV2": 75, "phonon_energy_below_which_half_of_lambda_lies_meV": 14, "highest_phonon_energy_meV": 40}, "structure": {"cell": {"a": 3.931, "c": 6.917}, "sites": [["Pd", "1a", 0, 0, 0], ["Pd", "4i", 0, 0.5, 0.2992], ["Ag", "1c", 0.5, 0.5, 0], ["P", "1b", 0, 0, 0.5]], "relaxed_in": "r²SCAN", "starting_structure": "a calculated one from the Materials Project"}, "ground_state": {"method": "r²SCAN", "program": "dft", "energy_above_hull_meV_per_atom": 6, "magnetic_order": "none"}, "notes_on_the_results": {"notes": ["With an eighth of the points on the mesh for the Fermi surface, λ comes out 3% higher. The full mesh's density of states is within 3% of the converged one. The phonons' own mesh wasn't refined. At q = (0.5, 0, 0), q = (0.5, 0, 0.5), q = (0.5, 0.5, 0) and q = (0.5, 0.5, 0.5) in the reciprocal axes of the cell that is given, where a distortion would double the primitive cell, the phonons are merely interpolated, so an instability there could be missed."]}, "run_times": {"this_property": ["r²SCAN single point, 2 runs (7 atoms): 9 s (96 k-points) and 19 s (810 k-points) on 4 vCPUs (AMD EPYC).", "r²SCAN relaxation (7 atoms, 384 k-points, 4 steps): 14 s on 4 vCPUs (AMD EPYC).", "r²SCAN DFPT electron–phonon coupling with its ground state, Boltzmann resistivity and Eliashberg equations (7 atoms, 486 k-points, 18-point q-mesh, 9,216-point fine k- and q-mesh): 68 min on 60 vCPUs (Intel Xeon).", "Together these used 68 vCPU-hours."]}}